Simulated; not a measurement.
{"formula": "Ca5NbN5", "space_group": "Cm", "property": "Raman spectrum", "method": {"name": "harmonic modes at Γ, from force constants, Born charges and Raman tensors by perturbation theory in r²SCAN, with Placzek's formula for a powder's areas at 532 nm and 300 K, off resonance", "program": "The DFT code, with our own scripts for the modes, their symmetries and their areas", "known_error": "In our tests on 40 insulators, half of 110 measured Raman lines were met within 1.4%, and nine in ten within 7%; the line of largest area was the one that is measured strongest in 8 of 10 crystals (whose spectra we took from memory), and no efficiency was set against a measured one."}, "notes": ["Strongest means of largest area. Widths aren't calculated, and a narrow line may stand taller.", "Only a few kinds of bond are examined in naming a mode's motion, so it may also stretch others.", "Stability away from Γ wasn't calculated."], "caution": "Some of these results are doubtful; see the notes after them.", "structure": {"cell": {"a": 11.963, "b": 6.936, "c": 8.788, "beta": 100.24}, "sites": [["Ca", "2a", 0, 0, 0], ["Ca", "2a", 0.0966, 0, 0.6746], ["Ca", "2a", 0.3665, 0, 0.3343], ["Ca", "2a", 0.5064, 0, 0.0434], ["Ca", "4b", 0.1226, 0.2413, 0.3493], ["Ca", "4b", 0.2376, 0.2552, 0.0173], ["Ca", "4b", 0.3622, 0.261, 0.6572], ["Nb", "2a", 0.6081, 0, 0.7299], ["Nb", "2a", 0.871, 0, 0.2797], ["N", "2a", 0.1835, 0, 0.1551], ["N", "2a", 0.2468, 0, 0.541], ["N", "2a", 0.5573, 0, 0.5103], ["N", "2a", 0.7035, 0, 0.2029], ["N", "2a", 0.7745, 0, 0.8067], ["N", "2a", 0.9256, 0, 0.4987], ["N", "4b", 0.0487, 0.2764, 0.833], ["N", "4b", 0.4276, 0.2741, 0.1816]], "relaxed_in": "r²SCAN", "starting_structure": "a calculated one from the Materials Project"}, "values": {"lines_allowed_by_symmetry": 63, "strongest_line_cm-1": 465, "strongest_line_percent_of_area": 15, "strongest_line_efficiency_1e-9_per_cm_per_sr": 1300, "total_efficiency_1e-9_per_cm_per_sr": 9100, "lines": [{"frequency_cm-1": 75, "symmetry": "A′", "area_percent_of_strongest": 11, "kinetic_energy_and_motion": "Ca 74%, N 21%"}, {"frequency_cm-1": 99, "symmetry": "A″", "area_percent_of_strongest": "<1", "kinetic_energy_and_motion": "Ca 76%, N 15%"}, {"frequency_cm-1": 120, "symmetry": "A″", "area_percent_of_strongest": "<1", "kinetic_energy_and_motion": "Ca 83%, N 17%"}, {"frequency_cm-1": 129, "symmetry": "A′", "area_percent_of_strongest": 12, "kinetic_energy_and_motion": "Ca 48%, Nb 30%, N 23%"}, {"frequency_cm-1": 136, "symmetry": "A″", "area_percent_of_strongest": "<1", "kinetic_energy_and_motion": "Ca 85%, N 15%"}, {"frequency_cm-1": 142, "symmetry": "A′", "area_percent_of_strongest": 2, "kinetic_energy_and_motion": "Ca 71%"}, {"frequency_cm-1": 150, "symmetry": "A″", "area_percent_of_strongest": 2, "kinetic_energy_and_motion": "Nb 49%, Ca 30%, N 21%; shifts NbN₄ groups"}, {"frequency_cm-1": 153, "symmetry": "A″", "area_percent_of_strongest": 1, "kinetic_energy_and_motion": "Ca 92%"}, {"frequency_cm-1": 162, "symmetry": "A′", "area_percent_of_strongest": 16, "kinetic_energy_and_motion": "Ca 75%, Nb 17%"}, {"frequency_cm-1": 168, "symmetry": "A″", "area_percent_of_strongest": "<1", "kinetic_energy_and_motion": "Ca 94%"}, {"frequency_cm-1": 171, "symmetry": "A″", "area_percent_of_strongest": "<1", "kinetic_energy_and_motion": "Ca 86%"}, {"frequency_cm-1": 174, "symmetry": "A′", "area_percent_of_strongest": 4, "kinetic_energy_and_motion": "Ca 49%, Nb 40%"}, {"frequency_cm-1": 175, "symmetry": "A′", "area_percent_of_strongest": 3, "kinetic_energy_and_motion": "Ca 64%, Nb 18%, N 18%"}, {"frequency_cm-1": 179, "symmetry": "A″", "area_percent_of_strongest": "<1", "kinetic_energy_and_motion": "Ca 93%"}, {"frequency_cm-1": 185, "symmetry": "A′", "area_percent_of_strongest": 2, "kinetic_energy_and_motion": "Ca 60%, Nb 24%, N 16%"}, {"frequency_cm-1": 188, "symmetry": "A″", "area_percent_of_strongest": 2, "kinetic_energy_and_motion": "Ca 78%"}, {"frequency_cm-1": 189, "symmetry": "A′", "area_percent_of_strongest": 8, "kinetic_energy_and_motion": "Ca 74%, Nb 17%"}, {"frequency_cm-1": 196, "symmetry": "A′", "area_percent_of_strongest": 3, "kinetic_energy_and_motion": "Ca 80%"}, {"frequency_cm-1": 205, "symmetry": "A″", "area_percent_of_strongest": "<1", "kinetic_energy_and_motion": "Ca 70%, N 24%"}, {"frequency_cm-1": 211, "symmetry": "A″", "area_percent_of_strongest": 2, "kinetic_energy_and_motion": "Ca 59%, Nb 27%"}, {"frequency_cm-1": 212, "symmetry": "A′", "area_percent_of_strongest": 4, "kinetic_energy_and_motion": "Ca 53%, N 34%"}, {"frequency_cm-1": 218, "symmetry": "A′", "area_percent_of_strongest": 8, "kinetic_energy_and_motion": "Ca 82%"}, {"frequency_cm-1": 231, "symmetry": "A′", "area_percent_of_strongest": 3, "kinetic_energy_and_motion": "Ca 88%"}, {"frequency_cm-1": 236, "symmetry": "A″", "area_percent_of_strongest": 2, "kinetic_energy_and_motion": "Ca 70%, N 29%"}, {"frequency_cm-1": 243, "symmetry": "A′", "area_percent_of_strongest": 4, "kinetic_energy_and_motion": "Ca 84%"}, {"frequency_cm-1": 250, "symmetry": "A″", "area_percent_of_strongest": 1, "kinetic_energy_and_motion": "N 62%, Ca 37%; turns NbN₄ groups"}, {"frequency_cm-1": 259, "symmetry": "A′", "area_percent_of_strongest": 21, "kinetic_energy_and_motion": "Ca 84%"}, {"frequency_cm-1": 267, "symmetry": "A″", "area_percent_of_strongest": "<1", "kinetic_energy_and_motion": "Ca 89%"}, {"frequency_cm-1": 276, "symmetry": "A′", "area_percent_of_strongest": 5, "kinetic_energy_and_motion": "Ca 91%"}, {"frequency_cm-1": 282, "symmetry": "A′", "area_percent_of_strongest": 3, "kinetic_energy_and_motion": "Ca 80%"}, {"frequency_cm-1": 284, "symmetry": "A″", "area_percent_of_strongest": "<1", "kinetic_energy_and_motion": "Ca 69%, N 26%"}, {"frequency_cm-1": 297, "symmetry": "A′", "area_percent_of_strongest": 24, "kinetic_energy_and_motion": "Ca 48%, N 48%"}, {"frequency_cm-1": 298, "symmetry": "A″", "area_percent_of_strongest": 1, "kinetic_energy_and_motion": "Ca 62%, N 37%"}, {"frequency_cm-1": 301, "symmetry": "A′", "area_percent_of_strongest": 29, "kinetic_energy_and_motion": "Ca 62%, N 30%"}, {"frequency_cm-1": 313, "symmetry": "A′", "area_percent_of_strongest": 45, "kinetic_energy_and_motion": "Ca 59%, N 36%"}, {"frequency_cm-1": 318, "symmetry": "A″", "area_percent_of_strongest": 5, "kinetic_energy_and_motion": "N 77%, Ca 21%; turns NbN₄ groups"}, {"frequency_cm-1": 323, "symmetry": "A′", "area_percent_of_strongest": 8, "kinetic_energy_and_motion": "Ca 59%, N 35%"}, {"frequency_cm-1": 329, "symmetry": "A′", "area_percent_of_strongest": 4, "kinetic_energy_and_motion": "N 55%, Ca 43%"}, {"frequency_cm-1": 335, "symmetry": "A″", "area_percent_of_strongest": "<1", "kinetic_energy_and_motion": "N 94%; turns NbN₄ groups"}, {"frequency_cm-1": 336, "symmetry": "A′", "area_percent_of_strongest": 10, "kinetic_energy_and_motion": "Ca 61%, N 39%"}, {"frequency_cm-1": 340, "symmetry": "A′", "area_percent_of_strongest": 17, "kinetic_energy_and_motion": "N 73%, Ca 24%"}, {"frequency_cm-1": 346, "symmetry": "A″", "area_percent_of_strongest": 3, "kinetic_energy_and_motion": "N 82%, Ca 16%"}, {"frequency_cm-1": 365, "symmetry": "A′", "area_percent_of_strongest": 2, "kinetic_energy_and_motion": "N 79%, Ca 19%"}, {"frequency_cm-1": 371, "symmetry": "A″", "area_percent_of_strongest": 2, "kinetic_energy_and_motion": "N 86%"}, {"frequency_cm-1": 376, "symmetry": "A″", "area_percent_of_strongest": 3, "kinetic_energy_and_motion": "N 91%; bends NbN₄ groups"}, {"frequency_cm-1": 389, "symmetry": "A′", "area_percent_of_strongest": 47, "kinetic_energy_and_motion": "N 87%; bends NbN₄ groups"}, {"frequency_cm-1": 393, "symmetry": "A′", "area_percent_of_strongest": 88, "kinetic_energy_and_motion": "N 86%"}, {"frequency_cm-1": 402, "symmetry": "A″", "area_percent_of_strongest": 6, "kinetic_energy_and_motion": "N 88%; bends NbN₄ groups"}, {"frequency_cm-1": 403, "symmetry": "A′", "area_percent_of_strongest": 29, "kinetic_energy_and_motion": "N 86%; bends NbN₄ groups"}, {"frequency_cm-1": 421, "symmetry": "A″", "area_percent_of_strongest": 11, "kinetic_energy_and_motion": "N 97%; bends NbN₄ groups"}, {"frequency_cm-1": 437, "symmetry": "A′", "area_percent_of_strongest": 21, "kinetic_energy_and_motion": "N 87%; bends NbN₄ groups"}, {"frequency_cm-1": 443, "symmetry": "A′", "area_percent_of_strongest": 24, "kinetic_energy_and_motion": "N 92%"}, {"frequency_cm-1": 465, "symmetry": "A′", "area_percent_of_strongest": 100, "kinetic_energy_and_motion": "N 90%"}, {"frequency_cm-1": 477, "symmetry": "A′", "area_percent_of_strongest": 23, "kinetic_energy_and_motion": "N 94%"}, {"frequency_cm-1": 494, "symmetry": "A″", "area_percent_of_strongest": 4, "kinetic_energy_and_motion": "N 97%"}, {"frequency_cm-1": 573, "symmetry": "A′", "area_percent_of_strongest": "<1", "kinetic_energy_and_motion": "N 81%, Nb 18%; stretches Nb–N antisymmetrically"}, {"frequency_cm-1": 575, "symmetry": "A″", "area_percent_of_strongest": "<1", "kinetic_energy_and_motion": "N 83%, Nb 17%; stretches Nb–N antisymmetrically"}, {"frequency_cm-1": 580, "symmetry": "A′", "area_percent_of_strongest": 1, "kinetic_energy_and_motion": "N 81%, Nb 17%; stretches Nb–N antisymmetrically"}, {"frequency_cm-1": 600, "symmetry": "A″", "area_percent_of_strongest": 2, "kinetic_energy_and_motion": "N 82%, Nb 16%; stretches Nb–N antisymmetrically"}, {"frequency_cm-1": 671, "symmetry": "A′", "area_percent_of_strongest": 11, "kinetic_energy_and_motion": "N 84%; stretches Nb–N antisymmetrically"}, {"frequency_cm-1": 693, "symmetry": "A′", "area_percent_of_strongest": 2, "kinetic_energy_and_motion": "N 86%; stretches Nb–N antisymmetrically"}, {"frequency_cm-1": 778, "symmetry": "A′", "area_percent_of_strongest": 32, "kinetic_energy_and_motion": "N 98%; stretches Nb–N symmetrically"}, {"frequency_cm-1": 807, "symmetry": "A′", "area_percent_of_strongest": 2, "kinetic_energy_and_motion": "N 97%; stretches Nb–N"}], "optical_modes_by_where_symmetry_allows_them": {"Raman and infrared": "37A′ + 26A″"}, "mean_electronic_permittivity": 5.81}, "ground_state": {"method": "r²SCAN", "program": "dft", "energy_above_hull_meV_per_atom": 18, "magnetic_order": "none"}, "notes_on_the_results": {"notes": ["The line at 393 cm⁻¹ is 88% as strong as the strongest, so a small error could make them change places.", "In the vibration at 465 cm⁻¹, with the largest move of an atom taken as 0.1 Å, the first-order changes of length include −0.02 to +0.04 Å for Nb–N (1.92 to 2.00 Å long, and changing most at 1.92) and −0.10 to +0.09 Å for Ca–N (2.30 to 2.64 Å long, and changing most at 2.31).", "For the three strongest lines, the sites with at least 15% of the kinetic energy are: N1 (20%), N8 (18%), N2 (17%) and N4 (16%) in the A′ line at 465 cm⁻¹; N1 (26%) and N4 (16%) in the A′ line at 393 cm⁻¹; N8 (30%) in the A′ line at 389 cm⁻¹. An element's sites are numbered in the structure's order.", "With a least direct gap of only 1.04 eV in r²SCAN, the Raman strengths are rough, and in our test a gap of 1.2 eV gave ZnO the wrong strongest line. They grow fast as a gap narrows, so any error in the gap shows in them, and a laser of 2.33 eV that is near the real gap, or above it, gives other strengths, by resonance.", "Polar modes are given at their transverse frequencies, with only the Raman area that is scattered within about 15 cm⁻¹ of those. Their longitudinal and oblique waves scatter at other frequencies, up to 821 cm⁻¹, and are left out of the lines, the total and the shares.", "The remaining notes are on the crystal's structure and ground state.", "The crystal lies 18 meV per atom above another structure of this formula, one built by analogy with a form of Sr₅NbN₅, in space group Pbcm.", "At its size, the gap in r²SCAN is typically 20 to 40% too narrow, by our tests, and can be under half the real one."]}, "run_times": {"this_property": ["r²SCAN DFPT Γ-point phonons, permittivity and Born charges with their ground state (22 atoms, 72 k-points, further k-points of its own for the field's response): 4.1 min on 16 vCPUs (Intel Xeon).", "r²SCAN DFPT Raman tensors and χ⁽²⁾ with their ground state (22 atoms, 48 k-points, 100-point k-mesh for the density and further k-points of its own for the field's response): 3.4 min on 16 vCPUs (AMD EPYC).", "Together these used 2.0 vCPU-hours."]}}